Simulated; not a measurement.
{"formula": "Gd7Ti8O26", "space_group": "P1", "property": "magnetic ground state among collinear orders", "method": {"name": "r²SCAN+U (U = 1.4 eV on Ti)", "program": "dft", "known_error": "On oxides and halides with a U in our tests, it told rightly whether a magnet has a net moment or is an antiferromagnet in 158 of 184, missed measured ordered moments by 0.3 μB on average, and gave an order to 10 of 11 that really have none. Its competing phases and elements may have used one too. Put on one zero, their energies agreed within 0.13 meV per atom in nine of ten, but about one magnetic run in fifty ended in another state."}, "notes": ["The moments are spins alone, and a site's is that within a sphere whose radius is about 0.4 of its atom's shortest bond.", "A label such as Gd1 counts that element's sites, in the structure's order.", "In our tests on oxides, the gap in r²SCAN with a U missed measured ones by 0.5 eV on average, and was about as often too wide as too narrow."], "caution": "Some of these results are doubtful; see the notes after them.", "values": {"magnetic_order": "ferrimagnetic", "kind_of_order_is_decided_in_this_method": false, "net_moment_μB_per_formula_unit": 8.0, "magnetisation_T": 0.17, "site_moments_μB": {"Gd1": -6.79, "Gd2": 6.79, "Gd3": 6.81, "Gd4": 6.83, "Gd5": -6.79, "Gd6": 6.82, "Gd7": -6.83, "Ti5": 0.59}, "list_of_orders": [{"order": "spins opposed in none of the Ti5–Ti5 pairs at 7.19 Å, all of the Gd4–Gd7 pairs at 3.53 Å, all of the Gd1–Gd2 pairs at 3.57 Å, all of the Gd3–Gd5 pairs at 3.59 Å, all of the Gd5–Gd7 pairs at 3.59 Å and all of the Gd1–Gd4 pairs at 3.63 Å", "energy_meV_per_magnetic_atom": -2.4}, {"order": "the ground state's order (spins opposed in none of the Ti5–Ti5 pairs at 7.19 Å, all of the Gd4–Gd7 pairs at 3.53 Å, all of the Gd1–Gd2 pairs at 3.57 Å, all of the Gd3–Gd5 pairs at 3.59 Å, none of the Gd5–Gd7 pairs at 3.59 Å and all of the Gd1–Gd4 pairs at 3.63 Å)", "energy_meV_per_magnetic_atom": -2.4}, {"order": "spins opposed in all of the Ti5–Ti5 pairs at 7.19 Å, all of the Gd4–Gd7 pairs at 3.53 Å, all of the Gd1–Gd2 pairs at 3.57 Å, all of the Gd3–Gd5 pairs at 3.59 Å, all of the Gd5–Gd7 pairs at 3.59 Å and none of the Gd1–Gd4 pairs at 3.63 Å", "energy_meV_per_magnetic_atom": -2.3}, {"order": "parallel spins", "energy_meV_per_magnetic_atom": 0}]}, "structure": {"cell": {"a": 7.191, "b": 7.257, "c": 10.25, "alpha": 89.46, "beta": 88.88, "gamma": 89.79}, "sites": [["Gd", "1a", 0, 0, 0], ["Gd", "1a", -0.01, 0.5085, 0.0003], ["Gd", "1a", 0.2204, 0.7599, 0.2679], ["Gd", "1a", 0.2523, 0.2314, 0.7361], ["Gd", "1a", 0.502, 0.5254, 0.5028], ["Gd", "1a", 0.5337, 0.0123, 0.4724], ["Gd", "1a", 0.762, 0.2563, 0.7324], ["Ti", "1a", 0.0127, 0.0138, 0.4963], ["Ti", "1a", 0.0336, 0.5167, 0.519], ["Ti", "1a", 0.2585, 0.7704, 0.756], ["Ti", "1a", 0.2606, 0.2604, 0.2432], ["Ti", "1a", 0.4993, 0.0238, 0.9956], ["Ti", "1a", 0.5064, 0.4722, 0.982], ["Ti", "1a", 0.7493, 0.7701, 0.7474], ["Ti", "1a", 0.751, 0.229, 0.2215], ["O", "1a", 0.0024, 0.2583, 0.8686], ["O", "1a", 0.0036, 0.7472, 0.8107], ["O", "1a", 0.0081, 0.2537, 0.1614], ["O", "1a", 0.0166, 0.7525, 0.1141], ["O", "1a", 0.0171, 0.7595, 0.4421], ["O", "1a", 0.0169, 0.2606, 0.5824], ["O", "1a", 0.1809, 0.4519, 0.3701], ["O", "1a", 0.2121, 0.0611, 0.3723], ["O", "1a", 0.2097, 0.9608, 0.6237], ["O", "1a", 0.2241, 0.5492, 0.629], ["O", "1a", 0.2888, 0.966, 0.8728], ["O", "1a", 0.3082, 0.0395, 0.1279], ["O", "1a", 0.3173, 0.4584, 0.1225], ["O", "1a", 0.3157, 0.5828, 0.8847], ["O", "1a", 0.4899, 0.7541, 0.3687], ["O", "1a", 0.4988, 0.2551, 0.8935], ["O", "1a", 0.5073, 0.2522, 0.6104], ["O", "1a", 0.5087, 0.7586, 0.6693], ["O", "1a", 0.5129, 0.2699, 0.3184], ["O", "1a", 0.7107, 0.9563, 0.8696], ["O", "1a", 0.7061, 0.0389, 0.118], ["O", "1a", 0.7012, 0.4356, 0.1082], ["O", "1a", 0.7041, 0.5587, 0.868], ["O", "1a", 0.7939, 0.542, 0.601], ["O", "1a", 0.8024, 0.9643, 0.6182], ["O", "1a", 0.8225, 0.1113, 0.3809]], "relaxed_in": "r²SCAN+U (U = 1.4 eV on Ti)", "starting_structure": "a calculated one from the Materials Project"}, "ground_state": {"method": "r²SCAN+U", "program": "dft", "energy_above_hull_meV_per_atom": 74}, "notes_on_the_results": {"notes": ["By their coarse meshes of k-points, the list's energies can be several meV off.", "The magnetic order is undecided, since the lowest states are too close to rank with confidence. One of them has opposed spins and no net moment, and the values are for another. Gd spins are opposed in all of the Gd4–Gd7 pairs at 3.53 Å and in all of the Gd5–Gd6 pairs at 3.55 Å.", "This is the lowest state found from 47 collinear starts. The list's distances and energies, per magnetic atom, are from rougher runs with fewer k-points, on the structure relaxed from parallel spins. With the full k-points, and relaxed only where that promised a gain, this state lies 2.4 meV per magnetic atom below parallel spins. Relaxing this order promised next to no gain, so its structure is the one to which the parallel start relaxed. The list leaves out further states, from −2.3 up. The atoms that count as magnetic here are all of the Gd and 1/8 of the Ti.", "The electrons with a U may settle in several states, and this is the lowest that a search found in this cell."]}}